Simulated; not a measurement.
{"formula": "Ag2(O2)F3", "space_group": "P-1", "property": "plasma frequency and Fermi velocity", "method": {"name": "r²SCAN", "program": "The DFT code and BoltzTraP2 26.3.1", "known_error": "In our tests on 28 metals, its plasma frequencies missed the measured ones by 13% in the median and were mostly too high, most of all in the magnets Fe and FeSn, at 1.7 and 2.6 times the measured."}, "notes": ["The sums over the Fermi surface are at 300 K, without spin–orbit coupling. The plasma frequency is Drude's, unscreened. All electrons are taken to have one mean free path λ, which isn't calculated. Correlations that make electrons heavier are left out.", "These are the figures of the magnetic order that is given, and can change much with that order.", "The remaining notes are on the crystal's structure and ground state.", "r²SCAN can give a metal moments that are too large, or that the real one lacks, and can choose the wrong order."], "caution": "Some of these results are doubtful; see the notes after them.", "structure": {"cell": {"a": 3.689, "b": 5.72, "c": 4.777, "alpha": 76.64, "beta": 83.76, "gamma": 84.52}, "sites": [["Ag", "2i", 0.331, 0.2935, 0.8474], ["O", "2i", 0.4013, 0.9382, 0.4577], ["F", "1a", 0, 0, 0], ["F", "2i", 0.2387, 0.4649, 0.2423]], "relaxed_in": "r²SCAN", "starting_structure": "a calculated one from the Alexandria database"}, "values": {"plasma_frequency_eV": 0.58, "rms_fermi_velocity_1e5_m_per_s": 1.8, "resistivity_times_mean_free_path_1e-16_ohm_m2": 279, "lowest_plasma_frequency_eV": 0.13, "highest_plasma_frequency_eV": 0.95, "resistivity_times_mean_free_path_along_best_axis_1e-16_ohm_m2": 112, "resistivity_times_mean_free_path_along_worst_axis_1e-16_ohm_m2": null}, "ground_state": {"method": "r²SCAN", "program": "dft", "energy_above_hull_meV_per_atom": 77, "magnetic_order": "antiferromagnetic", "kind_of_order_is_decided_in_this_method": false}, "notes_on_the_results": {"notes": ["The plasma frequency is 0.95 eV at 22° from [11−1], 0.32 at 5° from [011] and 0.13 at 14° from [1−11], with a root mean square of 0.58. On their own k-mesh, these sums have 0.056 states per eV and atom at the Fermi level.", "The resistivity times λ is 112 × 10⁻¹⁶ Ω m² at 22° from [11−1], 641 at 4° from [011] and 3900 at 14° from [1−11], with a harmonic mean of 279. A product of over 999 isn't given as a value, since it is only rough, and the k-mesh's noise can make it far too low.", "A plasma frequency under 0.2 eV may be mostly the k-mesh's noise.", "A check of the slopes at some points suggests that the interpolation makes the plasma frequency about 5% too low.", "In this method it has few carriers, whose number rests on a slight overlap of the bands, so these figures are only rough.", "The remaining notes are on the crystal's structure and ground state.", "The magnetic order is undecided, since the lowest states are too close to rank with confidence.", "The crystal's O₂ or O₃ groups have unpaired electrons, which r²SCAN spreads into a band. The superoxides of K, Rb and Cs are really insulators (Kováčik et al., 2012, arXiv:1206.1423), and this crystal may well be one too."]}, "run_times": {"this_property": ["r²SCAN single point with band energies, 43 runs (14 atoms, 540 k-points, spin-polarised): from 44 s (bands at 197 k-points) to 1.8 min (bands at 516 k-points) on 16 vCPUs (AMD EPYC), summing to 49 min.", "BoltzTraP2, band interpolation and Boltzmann transport, 3 runs (14 atoms, 6 bands): from 4 s (197 irreducible k-points) to 17 s (1,548 irreducible k-points) on 4 vCPUs (AMD EPYC), summing to 27 s.", "BoltzTraP2, band interpolation and Boltzmann transport, 2 runs (14 atoms, 6 bands): 43 s (4,371 irreducible k-points) and 7.2 min (12,380 irreducible k-points) on 32 vCPUs (AMD EPYC).", "Together these used 17 vCPU-hours."]}}